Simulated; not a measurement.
{"formula": "AgCoO2", "space_group": "P6_3/mmc", "property": "surface energy and band edges", "of": {"face": "(1 0 -1 1)", "termination": "half a plane of Co, with O at 0.60 Å beneath it as cut"}, "method": {"name": "r²SCAN+U (U = 2.3 eV on Co) on a slab, with HSE06 for the band edges that are marked so", "program": "dft", "known_error": "In our tests on ten faces, ionisation energies were on average 0.4 eV off in HSE06 and 0.8 in r²SCAN, and up to 1.1 and 1.7 too low (MgO), and seven faces' affinities 0.3 and 0.4 eV off on average, and up to 0.9 and 1.2; the surface energy is untested. No slab in those tests had a U."}, "notes": ["The slab has no spin, so any moment that Co would take up at the face is left out.", "The band edges are the crystal's own, and leave out the face's states in the gap.", "The cut leaves half of one plane on each side, and a face that ends in a whole plane can have very different values.", "The cut breaks 13.9 Co–O (1.91 Å) bonds per nm², besides 11.2 Ag–Ag (2.87 Å) contacts, for the two new faces together.", "With a U, the d or f electrons at a face may have several states, and no other was sought.", "The slab is bare and stoichiometric. A learned potential (PET-OMat) chose its cut and starting positions, from which r²SCAN+U relaxed it, with its middle held. A reconstruction may have been missed.", "The remaining notes are on the crystal's structure and ground state.", "r²SCAN+U puts Cu's and Ag's filled d levels too high, so such a compound's gap is typically 0.8 to 1.5 eV too narrow, and can close."], "caution": "Some of these results are doubtful; see the notes after them.", "values": {"surface_energy_J_per_m2": 1.69, "ionisation_energy_eV": 5.18, "electron_affinity_eV": 3.44, "ionisation_energy_hse06_eV": 5.65, "electron_affinity_hse06_eV": 2.9, "gap_at_face_eV": 1.02, "filled_surface_states_above_valence_top_eV": 0.39, "empty_surface_states_below_conduction_bottom_eV": 0.33, "tensile_surface_stress_averaged_over_directions_N_per_m": 0.2, "outer_atoms_move_out_from_slab_middle_A": {"Co": -0.33}}, "structure": {"cell": {"a": 2.867, "c": 12.254}, "sites": [["Ag", "2c", "1/3", "2/3", 0.25], ["Co", "2a", 0, 0, 0], ["O", "4f", "1/3", "2/3", 0.0784]], "relaxed_in": "r²SCAN+U (U = 2.3 eV on Co)", "starting_structure": "a calculated one from the Materials Project", "slab": {"atoms": 128, "thickness_A": 19.5, "surface_cell": {"a": 5.73, "b": 12.59, "gamma": 83.5}}}, "ground_state": {"method": "r²SCAN+U", "program": "dft", "energy_above_hull_meV_per_atom": 0, "magnetic_order": "none"}, "notes_on_the_results": {"notes": ["The band edges in HSE06 rest on its gap for the crystal, of 2.75 eV. If this gap lies between the filled and the empty d levels of Co, HSE06 may overstate it, since in pyrite it sets such levels over 1 eV farther apart than GW does (Zhang and Jiang, 2021, Front. Chem. 9, 747972).", "Another cut of this face, which the learned potential puts about as low or lower, wasn't calculated to the end or failed a check."]}, "run_times": {"this_property": ["The learned potential PET-OMat, first guess at the structure, which DFT may not use (8 atoms): 12 s on 4 vCPUs (Intel Xeon).", "The learned potential PET-OMat, screening and relaxations of candidate slabs, 4 runs (at most 128 atoms): from 36 s (1 face) to 6.5 min (13 faces) on 16 vCPUs, summing to 9.8 min.", "r²SCAN+U relaxation in a fixed cell, 6 runs (cell with vacuum): from 31 s (40 atoms, 12 k-points, 6 steps) to 1.7 min (128 atoms, 6 k-points, 4 steps) on 16 vCPUs (AMD EPYC), summing to 7.0 min.", "r²SCAN+U single point, 11 runs: from 6 s (8 atoms, 98 k-points) to 1.9 min (8 atoms, 2,565 k-points) on 4 vCPUs (AMD EPYC), summing to 5.3 min.", "r²SCAN+U single point, 9 runs (cell with vacuum): from 18 s (16 atoms, 361 k-points) to 5.2 min (64 atoms, 95 k-points) on 16 vCPUs (AMD EPYC), summing to 12 min.", "r²SCAN+U single point with band energies, 3 runs (cell with vacuum): from 78 s (64 atoms, 14 k-points, bands at 27 k-points) to 3.5 min (128 atoms, 8 k-points, bands at 22 k-points) on 16 vCPUs (AMD EPYC), summing to 6.8 min.", "r²SCAN+U single point with band energies, 2 runs (8 atoms, bands at 1 k-point): 6 s (128 k-points) and 6 s (98 k-points) on 4 vCPUs (AMD EPYC).", "HSE06 single point with band energies (8 atoms, 128 k-points, bands at 4 k-points): 11 s on 16 vCPUs (AMD EPYC).", "HSE06 single point, 2 runs (cell with vacuum): 5.0 min (40 atoms, 5 k-points) and 8.2 min (64 atoms, 3 k-points) on 16 vCPUs (AMD EPYC).", "HSE06 single point (80 atoms, 3 k-points, cell with vacuum): 16 min on 32 vCPUs (AMD EPYC).", "Together these used 22 vCPU-hours.", "These runs were for 5 cuts of its faces together."]}}